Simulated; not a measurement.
{"material": "amorphous Pr₀.₈Be₀.₂O₀.₈₅N₀.₃₇ on GaN", "family": "amorphous insulators on GaN and silicon carbide", "design": {"channel": "GaN", "host": "Pr", "guest": "Be", "share": 0.2, "nitrogen": 0.3}, "what": "one cell of amorphous Pr₀.₈Be₀.₂O₀.₈₅N₀.₃₇", "formula": "Be9Pr36N16O39", "method": "Quenched from the melt with the learned potential PET-MAD, which also gave the vibrations, and relaxed with its cell in r²SCAN (our DFT code). The gap with vibrations is from one snapshot, so its difference from the gap at rest is noisy. A gap is at Γ. It passes over one filled level for every 20 anions, and up to as many empty ones that are spread over fewer than ten atoms. The optical permittivity is from r²SCAN in VASP.", "check_against_measurements": {"summary": "Barriers for holes were compared with 18 photoemission values from three groups, mostly of simple oxides on GaN. A change of insulator within one group's values was 0.63 eV off, against 1.03 eV for predicting no change, but among the metal oxides alone it was hardly better than predicting no change. Barriers for electrons failed the same check (1.6 eV off, no better than no change), and oxynitrides, the interface's own dipole and the other properties are unchecked.", "properties": {"barrier for holes": {"bar": "missed, with an error in a change of 0.63 eV, where 0.5 was allowed and predicting no change gives 1.03", "least_change_taken_as_resolved": "0.65 eV"}}, "failed": {"barrier for electrons": "an error in a change of 1.63 eV, against a bar of 0.50 and 1.60 for predicting no change"}}, "known_limit": "Against 12 measured cases on GaN and SiC, ten of this method's conduction edges were within about 0.8 eV, as often high as low. MgO's was about 3 eV too low, and that of an oxide of Al and Ti 1.5 eV too high. So a change in the barrier for electrons between insulators was no better than predicting none. Where our DFT code holds a lanthanide's 4f shell in the core, it uses pslibrary's PAW files with an added f projector. That projector was set by agreement with VASP, so a repeat in VASP isn't wholly independent.", "caveats": ["The learned potential treated Pr as La. DFT has Pr with its 4f shell in the core, so the edges leave out any 4f levels.", "By our own rule, a cell is partly crystallised if its cations' strongest Bragg peak is over half a perfect crystal's. Glassy ones have 0.15 to 0.4 of it, and some lie between.", "The hybrid's gaps of these glasses can miss those of real films by about 2 eV either way. Silica's is 9.9 eV against a measured 8.9 (Afanas'ev and Stesmans, 2000), and MgO's barriers on GaN are 2.3 eV for holes and 0.1 for electrons, against a measured 1.2 and 2.8 (Supardan and colleagues, 2019)."], "quench_ps": 14.4, "partly_crystallised": false, "density_g_cm3": 6.025, "optical_permittivity_zz": 4.913, "gap_ev": {"r2scan": 2.374, "hse06": 3.041, "dielectric_dependent_pbe0": 3.433, "dielectric_dependent_pbe0_with_vibrations": 3.322}, "cations": {"Be": {"anions_around": 3.333, "median_bond_angstrom": 1.641}, "Pr": {"anions_around": 5.972, "median_bond_angstrom": 2.463}}, "largest_force_left_ev_angstrom": 0.029, "structure_from_learned_potential": {"lattice_angstrom": [[11.897, 0.0, 0.0], [0.0, 11.897, 0.0], [0.0, 0.0, 11.897]], "sites_fractional": [["Be", 0.5863, 0.4525, 0.6471], ["Be", 0.6112, 0.7263, 0.3756], ["Be", 0.9363, 0.1018, 0.2672], ["Pr", 0.2612, 0.3592, 0.1046], ["Pr", 0.5224, 0.2245, 0.5323], ["O", 0.4432, 0.8126, 0.1934], ["N", 0.2263, 0.3906, 0.6639], ["Pr", 0.0981, 0.3596, 0.847], ["O", 0.8816, 0.2574, 0.4621], ["O", 0.0788, 0.8289, 0.2934], ["O", 0.2775, 0.0115, 0.7893], ["N", 0.4486, 0.429, 0.1367], ["O", 0.2027, 0.3246, 0.2951], ["Pr", 0.5975, 0.7017, 0.7225], ["O", 0.1031, 0.8858, 0.7669], ["O", 0.0305, 0.6868, 0.9016], ["O", 0.5977, 0.6398, 0.1049], ["O", 0.6574, 0.5689, 0.5754], ["Pr", 0.8197, 0.7052, 0.5177], ["N", 0.0803, 0.1865, 0.7527], ["Pr", 0.6318, 0.2558, 0.8114], ["N", 0.8861, 0.0314, 0.6001], ["Be", 0.7677, 0.2407, 0.2599], ["N", 0.5577, 0.4964, 0.7808], ["Pr", 0.5023, 0.9927, 0.7454], ["O", 0.7782, 0.3743, 0.2371], ["Pr", 0.5448, 0.2568, 0.1792], ["Pr", 0.8185, 0.9262, 0.7492], ["O", 0.901, 0.0008, 0.9119], ["O", 0.3359, 0.2332, 0.4803], ["O", 0.5626, 0.0182, 0.5225], ["O", 0.0434, 0.3934, 0.0485], ["O", 0.6878, 0.8481, 0.6062], ["Pr", 0.8428, 0.7089, 0.9557], ["N", 0.6811, 0.3378, 0.6371], ["Pr", 0.5744, 0.4912, 0.9868], ["Pr", 0.7553, 0.5809, 0.2327], ["Pr", 0.2661, 0.81, 0.8843], ["O", 0.4878, 0.4508, 0.5405], ["O", 0.5311, 0.8127, 0.4318], ["Pr", 0.0597, 0.6859, 0.7065], ["Pr", 0.1034, 0.5924, 0.0569], ["N", 0.0163, 0.7559, 0.5234], ["O", 0.6482, 0.2947, 0.0122], ["Pr", 0.4073, 0.6115, 0.2222], ["Pr", 0.8541, 0.3503, 0.0421], ["Pr", 0.3658, 0.0854, 0.9912], ["Pr", 0.8051, 0.4846, 0.752], ["O", 0.288, 0.6477, 0.4122], ["O", 0.3631, 0.1778, 0.1704], ["Pr", 0.0089, 0.3325, 0.3252], ["O", 0.0548, 0.1362, 0.3127], ["N", 0.8804, 0.5304, 0.4281], ["Pr", 0.0837, 0.6401, 0.3654], ["N", 0.9863, 0.4608, 0.6661], ["O", 0.8389, 0.6865, 0.734], ["O", 0.5656, 0.598, 0.3692], ["N", 0.8547, 0.1691, 0.1787], ["O", 0.8535, 0.3083, 0.8443], ["Pr", 0.7571, 0.0634, 0.4574], ["Pr", 0.328, 0.8149, 0.5046], ["Pr", 0.3449, 0.5082, 0.7585], ["N", 0.7384, 0.7548, 0.3366], ["O", 0.6686, 0.7877, 0.8709], ["O", 0.4712, 0.8318, 0.6387], ["O", 0.8917, 0.9993, 0.3399], ["Be", 0.1922, 0.9559, 0.7043], ["Pr", 0.2622, 0.1852, 0.6682], ["Pr", 0.2496, 0.1375, 0.3319], ["Pr", 0.5715, 0.8303, 0.0433], ["O", 0.2132, 0.5465, 0.2145], ["N", 0.6549, 0.2141, 0.3489], ["O", 0.2251, 0.2155, 0.9556], ["Pr", 0.287, 0.4322, 0.4467], ["N", 0.9175, 0.6543, 0.1452], ["N", 0.0953, 0.4536, 0.4711], ["O", 0.5614, 0.0401, 0.1032], ["O", 0.776, 0.5198, 0.9547], ["O", 0.2654, 0.6848, 0.7266], ["Pr", 0.0381, 0.9472, 0.4795], ["Be", 0.5727, 0.8803, 0.5431], ["Be", 0.9701, 0.4857, 0.5238], ["Pr", 0.0855, 0.0567, 0.8996], ["N", 0.4665, 0.1844, 0.7212], ["O", 0.7664, 0.8743, 0.0741], ["O", 0.2209, 0.9675, 0.0303], ["O", 0.4392, 0.9016, 0.9148], ["N", 0.3274, 0.9514, 0.35], ["O", 0.2103, 0.9786, 0.5791], ["Pr", 0.2412, 0.8588, 0.1913], ["Be", 0.5578, 0.5488, 0.4884], ["O", 0.6767, 0.0597, 0.824], ["Be", 0.1094, 0.4284, 0.6075], ["Pr", 0.8839, 0.8395, 0.2251], ["Pr", 0.5086, 0.9632, 0.3035], ["Pr", 0.7544, 0.0631, 0.027], ["Pr", 0.915, 0.2224, 0.659], ["Pr", 0.7397, 0.3919, 0.4495], ["O", 0.2446, 0.476, 0.9219], ["O", 0.2628, 0.7192, 0.0531]]}, "structure_after_r2scan": {"lattice_angstrom": [[12.061, 0.138, -0.188], [0.138, 11.912, 0.355], [-0.188, 0.355, 11.528]], "sites_fractional": [["Be", 0.5847, 0.4534, 0.6415], ["Be", 0.5983, 0.7362, 0.3634], ["Be", 0.9393, 0.0961, 0.285], ["Pr", 0.2637, 0.3514, 0.1082], ["Pr", 0.5281, 0.2228, 0.5257], ["O", 0.452, 0.8112, 0.1879], ["N", 0.2313, 0.4033, 0.676], ["Pr", 0.0934, 0.3565, 0.84], ["O", 0.9105, 0.324, 0.5073], ["O", 0.0811, 0.7572, 0.219], ["O", 0.2872, 0.0148, 0.784], ["N", 0.4581, 0.4125, 0.1145], ["O", 0.2036, 0.3047, 0.2932], ["Pr", 0.6036, 0.6956, 0.7193], ["O", 0.1097, 0.9041, 0.744], ["O", 0.026, 0.7015, 0.91], ["O", 0.6035, 0.6388, 0.0844], ["O", 0.6524, 0.5672, 0.5702], ["Pr", 0.8147, 0.7103, 0.5165], ["N", 0.0794, 0.1868, 0.7327], ["Pr", 0.6083, 0.2603, 0.8142], ["N", 0.8556, 0.0328, 0.5976], ["Be", 0.7763, 0.2421, 0.2666], ["N", 0.5421, 0.4938, 0.7759], ["Pr", 0.4994, 0.9915, 0.7488], ["O", 0.7806, 0.3765, 0.2424], ["Pr", 0.5538, 0.2397, 0.1782], ["Pr", 0.7961, 0.9296, 0.7632], ["O", 0.897, 0.0508, 0.88], ["O", 0.3434, 0.239, 0.4827], ["O", 0.5376, 0.0163, 0.5128], ["O", 0.0475, 0.4007, 0.1043], ["O", 0.6779, 0.8577, 0.5989], ["Pr", 0.8375, 0.6997, 0.9527], ["N", 0.6867, 0.3363, 0.649], ["Pr", 0.5923, 0.4811, 0.9801], ["Pr", 0.7529, 0.5834, 0.2431], ["Pr", 0.275, 0.8179, 0.8793], ["O", 0.504, 0.4393, 0.5153], ["O", 0.5196, 0.8075, 0.4369], ["Pr", 0.0545, 0.6889, 0.7131], ["Pr", 0.1033, 0.5992, 0.078], ["N", 0.0037, 0.772, 0.5176], ["O", 0.6695, 0.2813, 0.0162], ["Pr", 0.4221, 0.603, 0.185], ["Pr", 0.8674, 0.3635, 0.0531], ["Pr", 0.3598, 0.0777, 0.0013], ["Pr", 0.8192, 0.4799, 0.741], ["O", 0.2662, 0.6481, 0.4334], ["O", 0.3787, 0.1485, 0.1923], ["Pr", 0.0183, 0.3285, 0.3189], ["O", 0.0484, 0.1289, 0.3541], ["N", 0.8715, 0.5443, 0.4304], ["Pr", 0.0716, 0.6399, 0.39], ["N", 0.0024, 0.4882, 0.6695], ["O", 0.8277, 0.6862, 0.7315], ["O", 0.5607, 0.608, 0.3521], ["N", 0.8673, 0.1765, 0.1893], ["O", 0.8963, 0.3224, 0.8577], ["Pr", 0.7351, 0.0114, 0.4433], ["Pr", 0.3187, 0.807, 0.5135], ["Pr", 0.3308, 0.5178, 0.7842], ["N", 0.7242, 0.7762, 0.3252], ["O", 0.6625, 0.7996, 0.8641], ["O", 0.4671, 0.8269, 0.6497], ["O", 0.8992, 0.9821, 0.3408], ["Be", 0.2024, 0.9775, 0.6911], ["Pr", 0.269, 0.2049, 0.6687], ["Pr", 0.2446, 0.1207, 0.3652], ["Pr", 0.5913, 0.8407, 0.0489], ["O", 0.2492, 0.5242, 0.2232], ["N", 0.6728, 0.206, 0.3586], ["O", 0.2199, 0.2114, 0.9553], ["Pr", 0.2839, 0.4363, 0.425], ["N", 0.899, 0.6373, 0.139], ["N", 0.096, 0.446, 0.4649], ["O", 0.5796, 0.0417, 0.1077], ["O", 0.7795, 0.5148, 0.935], ["O", 0.2548, 0.6943, 0.7254], ["Pr", 0.022, 0.9712, 0.5158], ["Be", 0.5539, 0.8782, 0.5449], ["Be", 0.9618, 0.4547, 0.5177], ["Pr", 0.0861, 0.0547, 0.8843], ["N", 0.4634, 0.1849, 0.7206], ["O", 0.7928, 0.8836, 0.0519], ["O", 0.2183, 0.9556, 0.0246], ["O", 0.4425, 0.9079, 0.9265], ["N", 0.3053, 0.9332, 0.3443], ["O", 0.2149, 0.0122, 0.5624], ["Pr", 0.2466, 0.8356, 0.1869], ["Be", 0.5572, 0.5501, 0.4733], ["O", 0.6668, 0.0636, 0.8313], ["Be", 0.1174, 0.4456, 0.607], ["Pr", 0.8909, 0.8284, 0.2195], ["Pr", 0.4837, 0.9632, 0.2979], ["Pr", 0.767, 0.0816, 0.0273], ["Pr", 0.8939, 0.2075, 0.6796], ["Pr", 0.7394, 0.3925, 0.4532], ["O", 0.2147, 0.4788, 0.9382], ["O", 0.2858, 0.7008, 0.0447]]}, "run_times": ["r²SCAN and HSE06 on the channel's crystal in our DFT code (4 atoms): 11 s on 16 vCPUs (Intel Xeon).", "melt, quench and vibrations of the glass with PET-MAD, 6 runs (100 atoms): 1,668 to 1,767 s each on 4 vCPUs (AMD EPYC).", "r²SCAN relaxation of the glass in our DFT code, 6 runs (100 atoms): 410 to 947 s each on 16 vCPUs (AMD EPYC, Intel Xeon).", "levels of the glass in our DFT code, once with HSE06 and twice with dielectric-dependent PBE0, 6 runs (100 atoms): 228 to 587 s each on 16 vCPUs (AMD EPYC, Intel Xeon).", "melt and quench of the insulator on the channel with PET-MAD, 10 runs (287 atoms): 1,075 to 1,785 s each on 16 vCPUs (AMD EPYC).", "r²SCAN relaxation of the stack in our DFT code, 10 runs (377 atoms): 597 to 1,697 s each on 16 vCPUs (AMD EPYC, Intel Xeon)."]}